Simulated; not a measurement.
{"formula": "LaAgO2", "space_group": "R-3m", "property": "infrared spectrum", "method": {"name": "r²SCAN, from the harmonic vibrations at Γ and the Born charges", "program": "dft", "known_error": "In our tests of r²SCAN on 200 measured infrared and Raman lines of 41 crystals, half of the frequencies were within 1.6% and nine in ten within 7%, soft ones worst, but no intensity was compared with a measurement."}, "notes": ["By symmetry, the optical modes are A1g + Eg, seen in Raman spectra alone; and 2A2u + 2Eu, seen in infrared spectra alone.", "Only a few kinds of bond are examined in naming a mode's motion, so it may also stretch others.", "The lines are at their harmonic, transverse frequencies. Stability away from Γ wasn't calculated. Intensities are areas, averaged over directions and for a mole of the formula as it's written. A relative one has the largest as 100, and is null where symmetry forbids the line. Brackets give the direction of the field that is absorbed. Only the main shares of the kinetic energy are given.", "The remaining notes are on the crystal's structure and ground state.", "r²SCAN puts Cu's and Ag's filled d levels too high, so such a compound's gap is typically 0.8 to 1.5 eV too narrow, and can close."], "structure": {"cell": {"a": 3.82, "c": 18.46}, "sites": [["Ag", "3a", 0, 0, 0], ["La", "3b", 0, 0, 0.5], ["O", "6c", 0, 0, 0.1105]], "relaxed_in": "r²SCAN", "starting_structure": "a calculated one from the Materials Project"}, "values": {"infrared_active_lines": 4, "strongest_line_cm-1": 268, "its_intensity_km_per_mol": 1539, "total_intensity_km_per_mol": 2442, "highest_polar_longitudinal_frequency_cm-1": 614, "lines": [{"frequency_cm-1": 84, "symmetry": "Eu (⊥ c)", "relative_intensity": 2, "raman_active": false, "kinetic_energy": "Ag 60%, La 39%"}, {"frequency_cm-1": 178, "symmetry": "A2u (∥ c)", "relative_intensity": 6, "raman_active": false, "kinetic_energy": "La 50%, Ag 44%"}, {"frequency_cm-1": 268, "symmetry": "Eu (⊥ c)", "relative_intensity": 100, "raman_active": false, "kinetic_energy": "O 87%", "motion": "bends AgO₂ groups"}, {"frequency_cm-1": 302, "symmetry": "Eg", "relative_intensity": null, "raman_active": true, "kinetic_energy": "O 100%", "motion": "turns AgO₂ groups"}, {"frequency_cm-1": 506, "symmetry": "A2u (∥ c)", "relative_intensity": 50, "raman_active": false, "kinetic_energy": "O 83%, Ag 17%", "motion": "stretches Ag–O antisymmetrically"}, {"frequency_cm-1": 575, "symmetry": "A1g", "relative_intensity": null, "raman_active": true, "kinetic_energy": "O 100%", "motion": "stretches Ag–O symmetrically"}]}, "ground_state": {"method": "r²SCAN", "program": "dft", "energy_above_hull_meV_per_atom": 23, "magnetic_order": "none"}, "notes_on_the_results": {"notes": ["The Born charges, as means over directions and each element's atoms, are 0.58 for Ag, 4.15 for La and −2.36 for O. A line's dipole needn't follow from the mean Born charges, since their principal values run from 0.01 to 1.71 for Ag."]}, "run_times": {"this_property": ["r²SCAN DFPT Γ-point phonons, permittivity and Born charges with their ground state (4 atoms, 108 k-points, further k-points of its own for the field's response): 26 s on 4 vCPUs (Intel Xeon)."]}}